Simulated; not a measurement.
{"formula": "Ge5F12", "space_group": "P2_1/c", "property": "electronic permittivity and Born charges", "method": {"name": "HSE06 perturbation theory, with the ions held, on the structure from r²SCAN+rVV10", "program": "dft", "known_error": "In our tests of HSE06 on 19 crystals without moments, the electronic permittivity was typically 2% from the measured one, and at worst 35% too low."}, "notes": ["The indices and the reflectance, at normal incidence, hold well below the gap and above the vibrations, and the polarisability is by Clausius and Mossotti's relation. A single permittivity is a mean over directions, and the single index and the reflectance follow from the mean electronic permittivity. The principal indices are listed lowest first, and the birefringence is their spread.", "Tensors have x along a and y in the plane of a and b, and a Born tensor is that of the atom at its site's listed position, with a row for each direction of the field. An element's sites are numbered in the structure's order.", "The structure's stability wasn't tested in HSE06.", "The remaining notes are on the crystal's structure and ground state.", "The gap of a halide in r²SCAN+rVV10 is typically 25 to 35% too narrow, by our tests."], "caution": "The crystal's structure or ground state is in some doubt; see the notes after the results.", "values": {"electronic_permittivity": 2.69, "refractive_index": 1.64, "principal_refractive_indices": [1.63, 1.638, 1.656], "birefringence": 0.026, "reflectance_below_the_gap": 0.059, "electronic_polarisability_Å3_per_formula_unit": 20.8, "electronic_permittivity_tensor": [[2.74, 0, 0], [0, 2.66, 0], [0, 0, 2.68]], "born_charges_e": [{"site": "Ge1", "mean": 3.99, "tensor": [[4.42, -0.3, 0.11], [-0.17, 3.65, 0.15], [-0.34, -0.6, 3.9]]}, {"site": "Ge2", "mean": 2.94, "tensor": [[2.93, -0.1, -0.15], [-0.31, 2.89, 0.04], [-0.06, 0.2, 3.0]]}, {"site": "Ge3", "mean": 2.79, "tensor": [[2.92, -0.18, 0.18], [-0.29, 2.67, 0.01], [0.22, -0.16, 2.78]]}, {"site": "F1", "mean": -1.1, "tensor": [[-0.96, -0.29, 0.02], [-0.26, -1.24, -0.17], [0.03, -0.1, -1.12]]}, {"site": "F2", "mean": -1.24, "tensor": [[-1.92, -0.31, -0.44], [-0.27, -1.0, -0.14], [-0.49, -0.23, -0.8]]}, {"site": "F3", "mean": -1.31, "tensor": [[-1.17, -0.15, 0.58], [-0.11, -0.82, -0.1], [0.5, 0.02, -1.95]]}, {"site": "F4", "mean": -1.29, "tensor": [[-0.88, -0.3, 0.77], [-0.31, -0.74, 0.58], [0.83, 0.55, -2.23]]}, {"site": "F5", "mean": -1.46, "tensor": [[-1.06, -0.69, -0.27], [-0.93, -2.5, 0], [-0.29, -0.11, -0.81]]}, {"site": "F6", "mean": -1.33, "tensor": [[-2.07, -0.52, -0.75], [-0.65, -1.1, -0.09], [-0.57, -0.04, -0.82]]}]}, "structure": {"cell": {"a": 8.325, "b": 7.559, "c": 7.678, "beta": 93.79}, "sites": [["Ge", "2a", 0, 0, 0], ["Ge", "4e", 0.2014, 0.0624, 0.62], ["Ge", "4e", 0.3981, 0.6368, 0.6718], ["F", "4e", 0.0471, 0.1343, 0.1836], ["F", "4e", 0.1394, 0.6661, 0.5887], ["F", "4e", 0.1654, 0.1035, 0.8895], ["F", "4e", 0.3347, 0.5617, 0.8809], ["F", "4e", 0.3482, 0.6204, 0.2339], ["F", "4e", 0.3744, 0.2113, 0.6608]], "relaxed_in": "r²SCAN+rVV10", "starting_structure": "a measured one from the Crystallography Open Database"}, "ground_state": {"method": "r²SCAN+rVV10", "program": "dft", "energy_above_hull_meV_per_atom": 6, "magnetic_order": "none"}, "notes_on_the_results": {"notes": ["The remaining notes are on the crystal's structure and ground state.", "Its volume ends 6% smaller than in the measured structure from which it began, which is beyond the usual error."]}, "run_times": {"this_property": ["HSE06 single point (34 atoms, 8 k-points): 29 s on 16 vCPUs (AMD EPYC).", "HSE06 DFPT permittivity and Born charges with their ground state (34 atoms, 8 k-points): 16 min on 16 vCPUs (AMD EPYC).", "Together these used 4.4 vCPU-hours."]}}